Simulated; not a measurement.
{"formula": "WRu4Ga3", "space_group": "R-3m", "property": "Bader charges", "method": {"name": "r²SCAN, with Bader's analysis of the density", "program": "our DFT code", "known_error": "In our tests on over 100 crystals, our DFT code's and VASP's mean charges of an element differed by 0.01 e in the median, and by about 0.3 e at most, in perchlorates, where our DFT code's match a calculation with all the electrons."}, "notes": ["A Bader charge is not an oxidation state: in a salt it's usually smaller, and in an alloy it also counts how the atoms share the space.", "Our own script averages the atoms' charges, and gives any maximum of the density on a bond between two like atoms of a non-metal or metalloid to those atoms.", "Electrons between the atoms, as in an electride, count as an atom's unless the density has a maximum there.", "The values leave out spin–orbit coupling."], "structure": {"cell": {"a": 4.295, "c": 20.813}, "sites": [["W", "3a", 0, 0, 0], ["Ru", "6c", 0, 0, 0.1241], ["Ru", "6c", 0, 0, 0.3745], ["Ga", "3b", 0, 0, 0.5], ["Ga", "6c", 0, 0, 0.2496]], "relaxed_in": "r²SCAN", "starting_structure": "a calculated one from the Alexandria database"}, "values": {"mean_charges_e": {"W": 0.99, "Ru": -0.64, "Ga": 0.52}, "mean_basin_volumes_Å3": {"W": 13.2, "Ru": 16.1, "Ga": 11.1}}, "ground_state": {"method": "r²SCAN", "program": "our DFT code", "energy_above_hull_meV_per_atom": 0, "magnetic_order": "none"}, "run_times": {"this_property": ["Our DFT code, r²SCAN single point with Bader charges (8 atoms, 864 k-points): 27 s on 4 vCPUs (AMD EPYC)."]}}